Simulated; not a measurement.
{"fragment": "SiI3OCH(CH3)2", "formula": "SiC3H7OI3", "face": "C54-TiSi₂(131)", "about": "Part of a network of reactions for the thermal atomic layer deposition of TiSi2 on itself. The slab was cut from the crystal at rev-vdW-DF2's lattice (a = 4.805, b = 8.267, c = 8.541 Å), and is 7.5 Å thick, with its lowest 50% of atoms held and Si and Ti outermost. In rev-vdW-DF2 its surface energy is 10% above that of the lowest face that was tried, (111), at chemical potentials midway between those of the film's equilibria with its two neighbouring solids. In rev-vdW-DF2's tests of this slab with Cl, CO and an adatom, a finer k-mesh than the energies' moved an energy of adsorption by up to 0.01 eV (0.8%), a wider cell (where the site was the same) by 0.008 eV (0.5%), and more held layers by 0.01 eV (0.7%), where the percentages are of those energies' mean size. By rev-vdW-DF2's static energies this ending would take up more Si even at the film's Si-poor limit, so a lone fragment here binds to a face that would probably be partly covered. The film is taken to be this form of the crystal, though it may grow in another, or be amorphous.", "method": "Plane-wave PAW DFT. rev-vdW-DF2 made the structures and vibrations, from starts that learned potentials proposed, and r²SCAN+rVV10, optB88-vdW and RPBE are single points on those structures. optB88-vdW is close kin to rev-vdW-DF2, so their agreement shows little, and RPBE has no dispersion, so it binds large fragments too weakly. A star marks what is adsorbed. Each fragment is alone in its cell on a clean face, where a film that grows is crowded and rough. Energies are electronic, with no zero-point energy unless they say so. The slab is Ti24Si48, with its lowest 36 atoms held, in a cell of 1.11 nm² by 27.5 Å, with a dipole correction. Its k-mesh is 2×2 shifted for structures and 3×3 shifted for energies, which are extrapolated from a Gaussian smearing of 0.2 eV. Each energy had a search for lower electronic states. rev-vdW-DF2's also tested for a magnet, and the other methods have spin only where it found one. Free molecules and solids were relaxed in rev-vdW-DF2 too, in cells and meshes of their own, and each method has one cutoff for them and the slab. Atoms count as bonded within 1.22 times the sum of their covalent radii plus 0.1 Å, and hollows of different stacking aren't told apart. Wavenumbers are with the slab held still, so by the reduced mass the stretch of a bond to one of its atoms is too low, by up to about half where that atom is much the lighter.", "search": "The learned potential PET-MAD relaxed 112 starts, which were made by bringing the free molecule down onto the face, and as that could put its centre on the slab, 72 more that were docked. It then tried 96 changes to the lowest. Another learned potential relaxed 144 more starts. DFT relaxed 3 of the proposed structures.", "known_errors": ["Against 9 binding energies of H, O and small molecules on Ru, Rh and Ir, derived from measurements, the mean absolute error was 0.33 eV (29% of the mean size) in rev-vdW-DF2, 0.49 (43%) in r²SCAN+rVV10, 0.33 (29%) in optB88-vdW and 0.29 (25%) in RPBE. In rev-vdW-DF2, all of them were too strong. RPBE's error is mostly that of NH₃ and two alkanes, which it binds too weakly or not at all. In rev-vdW-DF2, 7 differences between them of over 0.2 eV (0.61 on average) were 25% off, and 100% had the right sign. So rev-vdW-DF2 missed our pass mark (0.2 eV and 25%, with differences under 50% off and 85% right in sign). Trends between faces are barely tested. No measured case had a halogen, a precursor or a large ligand, or was on Mo or a compound.", "A random 75 early fragments were searched again, about three times as hard and from another seed. In rev-vdW-DF2 that found a state over 0.1 eV lower (3% of a mean formation energy) in 6 of them, by at most 0.8 eV. The larger ones among them had had about 50 to 65 starts on PET-MAD, where later ones have 112."], "first_starts_that_became_something_else_on_PET-MAD": {"SiI2OCH(CH3)2* + I*": 29, "SiIOCH(CH3)2* + 2 I*": 12, "SiOCH(CH3)2* + 3 I*": 12}, "adsorption_energy_eV": {"reaction": "SiI3OCH(CH3)2(g) → SiI3OCH(CH3)2*", "rev-vdW-DF2": -2.93, "r²SCAN+rVV10": -2.8, "optB88-vdW": -2.98, "RPBE": -0.89, "range": "2.09 eV, 87% of their mean size (0.18 eV without RPBE)", "signs": "agree"}, "formation_energy_eV": {"reaction": "3 CH4(g) + H2O(g) + SiH4(g) + 3 HI(g) → SiI3OCH(CH3)2* + 7 H2(g)", "rev-vdW-DF2": -3.77, "r²SCAN+rVV10": -3.53, "optB88-vdW": -3.96, "RPBE": -0.72, "range": "3.24 eV, 108% of their mean size (0.43 eV without RPBE)", "signs": "agree"}, "desorption": {"about": "Whole, by detailed balance with an ideal gas, assuming that every collision sticks with no barrier, on 15 sites a nm². It may react sooner. The adsorbate's atoms vibrate harmonically on a rigid slab, with imaginary modes and those under 50 cm⁻¹ raised to that, which understates the entropy of what is loosely bound.", "°C": [200, 300, 400], "rev-vdW-DF2_zero_point_change_on_adsorbing_eV": -0.02, "free_energy_of_adsorption_at_10_Pa_eV": {"rev-vdW-DF2": [-1.49, -1.19, -0.91], "r²SCAN+rVV10": [-1.36, -1.07, -0.78], "optB88-vdW": [-1.54, -1.25, -0.96], "RPBE": [0.56, 0.85, 1.14]}, "log10_rate_constant_per_s": {"rev-vdW-DF2": [-12.3, -7.0, -3.3], "r²SCAN+rVV10": [-10.9, -5.8, -2.3], "optB88-vdW": [-12.8, -7.4, -3.7], "RPBE": [9.5, 11.0, 12.0], "range": [22.3, 18.4, 15.7], "range_without_RPBE": [1.9, 1.6, 1.4]}}, "in_rev-vdW-DF2": {"bonded": "O to 1 Ti; Si to 2 Ti; I to 1 Si and 1 Ti; I to 1 Ti", "bonds_to_the_slab_Å": {"O11–Ti(s)": [2.07], "Si12–Ti(s)": [2.78, 2.99], "I13–Si(s)": [2.87], "I13–Ti(s)": [3.12], "I14–Ti(s)": [2.71]}, "own_bonds_Å": {"C1–C5": 1.51, "C5–C7": 1.51, "C5–O11": 1.5, "O11–Si12": 1.75, "Si12–I13": 3.02, "Si12–I14": 2.9, "Si12–I15": 2.6}, "bader_charge_e": -0.97, "bader_charges_e": {"C1": 0.02, "C5": 0.38, "C7": 0.02, "O11": -1.33, "Si12": 1.04, "I13": -0.36, "I14": -0.43, "I15": -0.42}, "work_function_eV": {"clean": 4.38, "with_it": 4.5}, "d_band_centre_of_the_bonded_atoms_when_clean_eV": 1.04, "largest_move_of_a_slab_atom_Å": 0.27, "wavenumbers_cm-1": "24 30 37 42 62 66 72 79 86 97 99 113 119 140 186 225 234 278 297 383 407 493 539 767 868 909 918 1073 1135 1161 1316 1341 1354 1369 1424 1429 1438 1451 2894 2941 2947 3011 3015 3028 3031", "structure_Å": "C1 0.00 0.00 3.88; H2 -0.91 -0.02 3.26; H3 0.00 -0.86 4.57; H4 -0.02 0.92 4.48; C5 1.24 0.01 3.02; H6 1.20 0.88 2.34; C7 2.56 0.03 3.77; H8 3.41 0.01 3.07; H9 2.64 -0.84 4.44; H10 2.62 0.95 4.36; O11 1.23 -1.14 2.06; Si12 1.14 -2.89 2.07; I13 4.12 -3.35 2.14; I14 -1.71 -3.16 2.50; I15 1.36 -3.70 4.53; Ti(s) 1.33 -0.70 0.04; Ti(s) 2.27 -3.64 -0.36; Si(s) 3.87 -1.70 -0.19; Ti(s) -2.31 -3.92 -0.03"}, "doubts": ["Some of these results are doubtful; see the notes after them."], "notes_on_the_results": {"doubts": ["In DFT 2 of its 3 starts didn't stay whole, and the lowest of those became SiI2OCH(CH3)2* + I*, so this minimum may be a high and short-lived one, whose energy is no guide to how strongly the face binds it."]}, "run_times": ["a search for a fragment's poses with the learned potential PET-MAD (87 atoms): 2,057 s on 16 vCPUs (Intel Xeon).", "relaxations with a learned potential, and not DFT (87 atoms): 33 s on one shared H100.", "rev-vdW-DF2 relaxation of a slab, 4 runs (72 to 87 atoms): 31 to 412 s each on 16 vCPUs (AMD EPYC, Intel Xeon).", "rev-vdW-DF2 single point on a slab, with a search for lower electronic states, 3 runs (72 to 87 atoms): 82 to 1,055 s each on 16 vCPUs (AMD EPYC, Intel Xeon).", "r²SCAN+rVV10 single point on a slab, with a search for lower electronic states, 2 runs (72 to 87 atoms): 278 to 293 s each on 16 vCPUs (Intel Xeon).", "optB88-vdW single point on a slab, with a search for lower electronic states, 2 runs (72 to 87 atoms): 39 to 57 s each on 16 vCPUs (AMD EPYC).", "RPBE single point on a slab, with a search for lower electronic states, 2 runs (72 to 87 atoms): 40 to 47 s each on 16 vCPUs (AMD EPYC).", "rev-vdW-DF2 force constants of an adsorbate by finite differences in the DFT code, 3 runs (87 atoms): 486 to 636 s each on 16 vCPUs (Intel Xeon)."]}